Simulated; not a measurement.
{"formula": "TiV2Te6", "space_group": "P-1", "property": "Bader charges", "method": {"name": "r²SCAN+rVV10, with Bader's analysis of the density", "program": "our DFT code", "known_error": "In our tests on over 100 crystals, our DFT code's and VASP's mean charges of an element differed by 0.01 e in the median, and by about 0.3 e at most, in perchlorates, where our DFT code's match a calculation with all the electrons."}, "notes": ["Sites are numbered by element in the order of the structure's list, and are given only where an element's atoms differ by 0.05 e or more.", "A Bader charge is not an oxidation state: in a salt it's usually smaller, and in an alloy it also counts how the atoms share the space.", "Our own script averages the atoms' charges, and gives any maximum of the density on a bond between two like atoms of a non-metal or metalloid to those atoms.", "Electrons between the atoms, as in an electride, count as an atom's unless the density has a maximum there.", "The values leave out spin–orbit coupling.", "The remaining notes are on the crystal's structure and ground state.", "r²SCAN+rVV10 can give a metal moments that are too large, or that the real one lacks, and can choose the wrong order."], "structure": {"cell": {"a": 7.238, "b": 7.385, "c": 9.723, "alpha": 101.13, "beta": 95.23, "gamma": 104.81}, "sites": [["Ti", "2i", 0.0003, 0.2514, 0.0021], ["V", "2i", 0.0026, 0.0719, 0.3459], ["V", "2i", 0.0052, 0.6045, 0.348], ["Te", "2i", 0.2361, 0.374, 0.2569], ["Te", "2i", 0.2455, 0.7088, 0.5888], ["Te", "2i", 0.2467, 0.0416, 0.9121], ["Te", "2i", 0.2473, 0.5378, 0.9112], ["Te", "2i", 0.2517, 0.8762, 0.2513], ["Te", "2i", 0.2605, 0.2106, 0.583]], "relaxed_in": "r²SCAN+rVV10", "starting_structure": "a calculated one from the Alexandria database"}, "values": {"mean_charges_e": {"Ti": 1.47, "V": 1.14, "Te": -0.63}, "charges_of_unlike_sites_e": {"Te1": -0.63, "Te2": -0.57, "Te3": -0.67, "Te4": -0.66, "Te5": -0.63, "Te6": -0.59}, "mean_basin_volumes_Å3": {"Ti": 10.8, "V": 11.5, "Te": 35.0}}, "ground_state": {"method": "r²SCAN+rVV10", "program": "our DFT code", "energy_above_hull_meV_per_atom": 69, "magnetic_order": "ferromagnetic"}, "notes_on_the_results": {"notes": ["The remaining notes are on the crystal's structure and ground state.", "The crystal's relaxation began in space group C2/m with 9 atoms in the primitive cell, and didn't keep that symmetry."]}, "run_times": {"this_property": ["Our DFT code, r²SCAN+rVV10 single point with Bader charges (36 atoms, 192 k-points, spin-polarised): 29 min on 32 vCPUs (Intel Xeon)."]}}